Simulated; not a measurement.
{"material": "amorphous Si oxynitride with 50% N", "nominal_atomic_percent": {"N": 30.77, "O": 30.77, "Si": 38.46}, "how_its_cells_were_made": "The learned potential PET-MAD-S 1.6 cooled 6 melts of about 104 atoms (starting temperature 3800 to 4400 K) at 83 to 98 K/ps, with its pressure corrected to DFT's, to 45% of their starting temperature, and then to 300 K in a few ps. VASP, in r²SCAN+rVV10 without spin, then relaxed each glass's atoms and volume at 0 K. Springs kept the hot anions from pairing. So fast a quench leaves more disorder than a real glass has, and the composition may really crystallise or unmix.", "cells": 6, "density": {"method": "The volume that VASP's r²SCAN+rVV10 gave after the learned potential's quench.", "known_error": "It was 4% from the measured density (root mean square) in 45 oxide glasses and dense films.", "g_per_cm3": 2.69}, "thermal_conductivity": {"method": "Calculated by the harmonic theory of Allen and Feldman, in r²SCAN+rVV10 without spin, by our plane-wave PAW DFT code. That relaxed each cell's atoms again at its volume, to 0.003 eV/Å, and found its force constants by perturbation theory, at 500 eV and Γ. They were interpolated to 4×4×4 wavevectors, with the long-ranged forces of the Born charges. A mode's diffusivity sums its couplings to the others by the heat flux, and we gave that sum's delta function a Gaussian's standard deviation of 1.6 to 1.7 meV, which is four spacings of the lower half of the modes. The modes have Bose–Einstein statistics, and the structure is frozen at every temperature. Anharmonicity, the long free paths of sound waves, any electrons' heat and a film's interfaces are left out.", "known_error": "It usually reads low, and it failed its check on films. For about 55 bulk oxide glasses at room temperature, it gave a median 0.8 of the measured value, and 0.65 to 1.1 for eight in ten. About a quarter of those were measured as diffusivities, which we multiplied by our own heat capacities. For 19 oxide and nitride films the median was 0.8 too, but that range was 0.5 to 1.6, and it predicted the changes between one laboratory's films no better than assuming none. In–Zn and In–Ga–Zn oxides read 0.45 to 0.75, and no oxide of Hf or Zr could be checked. Other temperatures are nearly unchecked, and the cold values can be much lower still, as Si₃N₄'s was at 100 K.", "numerical_tests": "In tests on three to fourteen oxide cells each, other k-points, a higher cutoff or HSE06 moved the value at 300 K by under 2%. Twice the atoms moved Al₂O₃'s by 2%, and SiO₂'s by −1 ± 8%. VASP's force constants, with our own sum, agreed within 3% in two cells.", "cautions": ["Some of these results are doubtful; see the notes after them."], "at_300_k_w_per_m_k": 1.13, "its_standard_error_over_the_cells": 0.05, "by_cell_at_300_k_w_per_m_k": {"1": 0.965, "2": 1.09, "3": 1.32, "4": 1.18, "5": 1.21, "6": 1.04}, "thermal_diffusivity_at_300_k_mm2_per_s": 0.596, "by_temperature_w_per_m_k": {"100 K": 0.451, "150 K": 0.7, "200 K": 0.887, "250 K": 1.03, "300 K": 1.13, "400 K": 1.28, "500 K": 1.37, "600 K": 1.43}, "notes_on_the_results": {"cautions": ["In cells 2 and 3, halving or doubling the Gaussian changes the value at 100 K by 12 to 13%."]}}, "minimum_thermal_conductivity": {"method": "Cahill and Pohl's formula, for comparison, with the speeds of sound from Voigt's averages of VASP's r²SCAN+rVV10 elastic constants. For those a learned potential proposed how the ions follow a strain.", "known_error": "For about 75 oxides and nitrides, the value at 300 K was a median 1.0 times the measured one, and 0.7 to 1.6 for eight in ten. Such cells' Young's moduli average about a fifth under the measured ones, so the speeds are probably a tenth low.", "longitudinal_and_transverse_speeds_km_per_s": [8.38, 4.89], "at_300_k_w_per_m_k": 1.4, "at_high_temperature_w_per_m_k": 1.9}, "thermodynamics": {"method": "Our harmonic sums over the same r²SCAN+rVV10 modes of our DFT code, at constant volume.", "known_error": "They weren't checked against measurements. They leave out anharmonicity, expansion, the glass transition and the configurational entropy.", "heat_capacity_j_per_g_k": {"100 K": 0.198, "150 K": 0.35, "200 K": 0.486, "250 K": 0.605, "300 K": 0.706, "400 K": 0.859, "500 K": 0.962, "600 K": 1.03}, "vibrational_entropy_at_300_k_j_per_k_and_mole_of_atoms": 11.4, "zero_point_energy_mev_per_atom": 109.0}, "vibrations": {"method": "Our sums over the same harmonic r²SCAN+rVV10 modes and Allen–Feldman diffusivities of our DFT code, with the cells pooled. A participation ratio is 1 where all atoms share a mode's energy equally.", "known_error": "They weren't checked against measurements. In four cells of various glasses, VASP's wavenumbers agreed within about 5 cm⁻¹ (root mean square). So small a cell describes the lowest band poorly, and overstates a localised mode's participation ratio.", "columns": ["per cent of the modes", "their mean diffusivity in mm²/s", "per cent of the conductivity at 300 K", "their mean participation ratio at Γ", "per cent of the infrared intensity at Γ, by the Born charges of every cell"], "by_wavenumber_per_cm": {"0 to 100": [2.1, 1.551, 9.3, 0.34, 0.0], "100 to 200": [9.1, 0.857, 22.0, 0.47, 0.3], "200 to 300": [12.1, 0.72, 22.8, 0.47, 1.1], "300 to 400": [13.4, 0.606, 19.2, 0.49, 3.6], "400 to 500": [11.9, 0.469, 11.5, 0.46, 7.0], "500 to 600": [7.0, 0.432, 5.2, 0.43, 4.4], "600 to 700": [7.1, 0.386, 3.8, 0.36, 4.7], "700 to 800": [8.5, 0.252, 2.4, 0.31, 10.2], "800 to 900": [7.9, 0.211, 1.5, 0.26, 20.6], "900 to 1000": [6.9, 0.214, 1.0, 0.18, 19.2], "1000 to 1100": [6.7, 0.247, 0.8, 0.18, 17.3], "1100 to 1200": [5.1, 0.251, 0.5, 0.14, 7.9], "1200 to 1300": [1.8, 0.144, 0.1, 0.05, 2.1], "1300 to 1400": [0.6, 0.063, 0.0, 0.02, 1.8]}}, "dielectric_response": {"method": "Perturbation theory in r²SCAN+rVV10 by our DFT code, on a shifted 2×2×2 mesh, with the ions' part from the harmonic modes at Γ. One soft mode can dominate that part in a cell, so these are medians over every cell.", "known_error": "These weren't themselves checked against measurements. In 356 oxide cells both constants were a median 2% above those of a method in VASP, whose static constant erred by about 25% against measured oxides. That one was 1.6 to 1.8 times too high for five of nine films with much La or Zr, and only 0.4 to 0.6 of the four highest measured constants, those of Nb₂O₅, SrTa₂O₆, LaLuO₃ and a bismuth borate.", "electronic_dielectric_constant": 3.04, "static_dielectric_constant": 5.84, "mean_born_charges_e": {"N": -2.18, "O": -1.85, "Si": 3.23}}, "run_times": ["r²SCAN+rVV10 relaxation, perturbation theory with a field and Allen–Feldman sums in our DFT code, 6 runs (104 atoms): 341 to 434 s each on 16 vCPUs (AMD EPYC)."]}